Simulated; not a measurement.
{"formula": "NaLaMgWO6", "space_group": "C2/m", "property": "Bader charges", "method": {"name": "r²SCAN, with Bader's analysis of the density", "program": "our DFT code", "known_error": "In our tests on over 100 crystals, our DFT code's and VASP's mean charges of an element differed by 0.01 e in the median, and by about 0.3 e at most, in perchlorates, where our DFT code's match a calculation with all the electrons."}, "notes": ["Sites are numbered by element in the order of the structure's list, and are given only where an element's atoms differ by 0.05 e or more.", "A Bader charge is not an oxidation state: in a salt it's usually smaller, and in an alloy it also counts how the atoms share the space.", "Our own script averages the atoms' charges, and gives any maximum of the density on a bond between two like atoms of a non-metal or metalloid to those atoms.", "The values leave out spin–orbit coupling.", "The remaining notes are on the crystal's structure and ground state.", "In a wide-gap oxide of Ti, V, Nb, Ta, Mo or W, the gap in r²SCAN is typically 0 to 15% below the measured edge of absorption, by our tests."], "structure": {"cell": {"a": 7.768, "b": 7.857, "c": 7.874, "beta": 90.13}, "sites": [["Na", "4g", 0, 0.248, 0], ["La", "4h", 0, 0.2469, 0.5], ["Mg", "4i", 0.252, 0, 0.7547], ["W", "4i", 0.2486, 0, 0.2331], ["O", "4i", 0.0101, 0, 0.2062], ["O", "4i", 0.1969, 0, 0.4941], ["O", "4i", 0.3027, 0, 0.009], ["O", "4i", 0.4902, 0, 0.3083], ["O", "8j", 0.2517, 0.2406, 0.2671]], "relaxed_in": "r²SCAN", "starting_structure": "a measured one from the Crystallography Open Database"}, "values": {"mean_charges_e": {"Na": 0.9, "La": 2.17, "Mg": 1.77, "W": 3.12, "O": -1.33}, "charges_of_unlike_sites_e": {"O1": -1.29, "O2": -1.39, "O3": -1.25, "O4": -1.35, "O5": -1.34}, "mean_basin_volumes_Å3": {"Na": 8.7, "La": 17.2, "Mg": 4.5, "W": 8.6, "O": 13.5}}, "ground_state": {"method": "r²SCAN", "program": "our DFT code", "energy_above_hull_meV_per_atom": 0, "magnetic_order": "none"}, "run_times": {"this_property": ["Our DFT code, r²SCAN single point with Bader charges (20 atoms, 150 k-points): 10 s on 16 vCPUs (AMD EPYC)."]}}